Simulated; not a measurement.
{"series": "Core levels after adsorption of aldehydes and ketones on bare TiN(100)", "what_changes": "the groups on the carbonyl", "about": "These values are gathered from the members' own records, and the series may have further members that aren't given here. A pair of members is compared in the methods that have both. The methods disagree on it if two put it in opposite orders, each by more than any stated margin, and it's otherwise too close to tell if one is within that margin. Signs are counted likewise. A percentage is null where the mean size is within the margin. Agreement between methods doesn't show that they're right.", "quantities": [{"quantity": "O 1s binding energy from the Fermi level, in eV", "methods_and_checks": ["Plane-wave PAW DFT in VASP 6.6.1, as the difference of total energies with and without a core hole, corrected on a surface for the hole's periodic images. Each functional takes the same structure, which r²SCAN+rVV10 in our DFT code relaxed, mostly from a learned potential's proposal. Each element's binding energies are tied to one measured line, so the functionals' agreement on their size shows little, and it's their changes between members that test them. The runs have a frozen core, and on our test molecules r²SCAN's 2p shifts of Al, Si, P and S were on average 6 to 7% larger than all-electron PySCF's, by up to 0.6 eV, and some metals' were off by as large a share or more. A small shift whose initial- and final-state parts nearly cancel can be off by a larger one. A member with unlike atoms of an element gives the sort that its note names. Unless the quantity names an element, that atom can be of another element from one member to the next, as the one that binds comes first. Outside metals each face has its own zero, its vacuum level, so a change of binding energy between faces includes that of their potentials, and spectra wouldn't show it as it stands. Members can differ in their site and coverage, and their own records have the known errors."], "members": [{"member": "HCHO", "note": "1s of O in HCHO, bonded to C, and to Ti of the surface; its sort is unchecked against measurements", "r²SCAN": 530.54, "RPBE": 530.51, "PBEsol": 530.64}, {"member": "MeCHO", "note": "1s of O in MeCHO, bonded to C, and to Ti of the surface; its sort is unchecked against measurements", "r²SCAN": 530.51, "RPBE": 530.48, "PBEsol": 530.6}, {"member": "acetone", "note": "1s of O in acetone, bonded to C, and to Ti of the surface; its sort is unchecked against measurements", "r²SCAN": 530.47, "RPBE": 530.44, "PBEsol": 530.56}, {"member": "butanal", "note": "1s of O in butanal, bonded to C, and to Ti of the surface; its sort is unchecked against measurements", "r²SCAN": 530.53, "RPBE": 530.49, "PBEsol": 530.62}, {"member": "benzaldehyde", "note": "1s of O in benzaldehyde, bonded to C, and to Ti of the surface; its sort is unchecked against measurements", "r²SCAN": 531.06, "RPBE": 530.98, "PBEsol": 531.1}], "agreement": {"margin": 0.1, "all methods": {"on_each_member's_sign": {"agree": 5, "disagree": 0}, "on_each_pair's_order": {"agree": 4, "disagree": 0, "too_close_to_tell": 6}}, "RPBE against r²SCAN": {"on_each_member's_sign": {"agree": 5, "disagree": 0}, "on_each_pair's_order": {"agree": 4, "disagree": 0, "too_close_to_tell": 6}, "mean_difference": -0.042, "mean_absolute_difference_as_percent_of_the_mean_size": 0.0, "mean_absolute_difference_in_changes_between_members_as_percent_of_their_mean_size": 9.1}, "PBEsol against r²SCAN": {"on_each_member's_sign": {"agree": 5, "disagree": 0}, "on_each_pair's_order": {"agree": 4, "disagree": 0, "too_close_to_tell": 6}, "mean_difference": 0.082, "mean_absolute_difference_as_percent_of_the_mean_size": 0.0, "mean_absolute_difference_in_changes_between_members_as_percent_of_their_mean_size": 9.9}}}, {"quantity": "shift of the named atom's line from the free molecule's, in eV", "methods_and_checks": ["Plane-wave PAW DFT in VASP 6.6.1, as the difference of total energies with and without a core hole, corrected on a surface for the hole's periodic images. Each functional takes the same structure, which r²SCAN+rVV10 in our DFT code relaxed, mostly from a learned potential's proposal. Each element's binding energies are tied to one measured line, so the functionals' agreement on their size shows little, and it's their changes between members that test them. The runs have a frozen core, and on our test molecules r²SCAN's 2p shifts of Al, Si, P and S were on average 6 to 7% larger than all-electron PySCF's, by up to 0.6 eV, and some metals' were off by as large a share or more. A small shift whose initial- and final-state parts nearly cancel can be off by a larger one. A member with unlike atoms of an element gives the sort that its note names. Unless the quantity names an element, that atom can be of another element from one member to the next, as the one that binds comes first. Outside metals each face has its own zero, its vacuum level, so a change of binding energy between faces includes that of their potentials, and spectra wouldn't show it as it stands. Members can differ in their site and coverage, and their own records have the known errors."], "members": [{"member": "HCHO", "note": "1s of O in HCHO, bonded to C, and to Ti of the surface; counted from free HCHO's O bonded to C; its sort is unchecked against measurements", "r²SCAN": -6.19, "RPBE": -6.32, "PBEsol": -6.06}, {"member": "MeCHO", "note": "1s of O in MeCHO, bonded to C, and to Ti of the surface; counted from free MeCHO's O bonded to C; its sort is unchecked against measurements", "r²SCAN": -5.23, "RPBE": -5.33, "PBEsol": -5.05}, {"member": "acetone", "note": "1s of O in acetone, bonded to C, and to Ti of the surface; counted from free acetone's O bonded to C; its sort is unchecked against measurements", "r²SCAN": -4.6, "RPBE": -4.68, "PBEsol": -4.42}, {"member": "butanal", "note": "1s of O in butanal, bonded to C, and to Ti of the surface; counted from free butanal's O bonded to C; its sort is unchecked against measurements", "r²SCAN": -4.96, "RPBE": -5.03, "PBEsol": -4.76}, {"member": "benzaldehyde", "note": "1s of O in benzaldehyde, bonded to C, and to Ti of the surface; counted from free benzaldehyde's O bonded to C; its sort is unchecked against measurements", "r²SCAN": -3.63, "RPBE": -3.7, "PBEsol": -3.49}], "agreement": {"margin": 0.1, "all methods": {"on_each_member's_sign": {"agree": 5, "disagree": 0}, "on_each_pair's_order": {"agree": 10, "disagree": 0}}, "RPBE against r²SCAN": {"on_each_member's_sign": {"agree": 5, "disagree": 0}, "on_each_pair's_order": {"agree": 10, "disagree": 0}, "mean_difference": -0.09, "mean_absolute_difference_as_percent_of_the_mean_size": 1.8, "mean_absolute_difference_in_changes_between_members_as_percent_of_their_mean_size": 2.6}, "PBEsol against r²SCAN": {"on_each_member's_sign": {"agree": 5, "disagree": 0}, "on_each_pair's_order": {"agree": 10, "disagree": 0}, "mean_difference": 0.166, "mean_absolute_difference_as_percent_of_the_mean_size": 3.4, "mean_absolute_difference_in_changes_between_members_as_percent_of_their_mean_size": 3.1}}}, {"quantity": "C 1s binding energy from the Fermi level, in eV", "methods_and_checks": ["Plane-wave PAW DFT in VASP 6.6.1, as the difference of total energies with and without a core hole, corrected on a surface for the hole's periodic images. Each functional takes the same structure, which r²SCAN+rVV10 in our DFT code relaxed, mostly from a learned potential's proposal. Each element's binding energies are tied to one measured line, so the functionals' agreement on their size shows little, and it's their changes between members that test them. The runs have a frozen core, and on our test molecules r²SCAN's 2p shifts of Al, Si, P and S were on average 6 to 7% larger than all-electron PySCF's, by up to 0.6 eV, and some metals' were off by as large a share or more. A small shift whose initial- and final-state parts nearly cancel can be off by a larger one. A member with unlike atoms of an element gives the sort that its note names. Unless the quantity names an element, that atom can be of another element from one member to the next, as the one that binds comes first. Outside metals each face has its own zero, its vacuum level, so a change of binding energy between faces includes that of their potentials, and spectra wouldn't show it as it stands. Members can differ in their site and coverage, and their own records have the known errors."], "members": [{"member": "HCHO", "note": "1s of C in HCHO, bonded to 2 H and O, and to Ti of the surface; its sort is unchecked against measurements", "r²SCAN": 284.38, "RPBE": 284.36, "PBEsol": 284.41}, {"member": "MeCHO", "note": "1s of C in MeCHO, bonded to H, O and C, and to Ti of the surface; its sort is unchecked against measurements", "r²SCAN": 284.55, "RPBE": 284.51, "PBEsol": 284.6}, {"member": "acetone", "note": "1s of C in acetone, bonded to O and 2 C, and to Ti of the surface; its sort is unchecked against measurements", "r²SCAN": 284.73, "RPBE": 284.7, "PBEsol": 284.82}, {"member": "butanal", "note": "1s of C in butanal, bonded to H, O and C, and to Ti of the surface; its sort is unchecked against measurements", "r²SCAN": 284.53, "RPBE": 284.49, "PBEsol": 284.59}, {"member": "benzaldehyde", "note": "1s of C in benzaldehyde, bonded to H, O and C, and to Ti of the surface; its sort is unchecked against measurements", "r²SCAN": 285.31, "RPBE": 285.22, "PBEsol": 285.31}], "agreement": {"margin": 0.1, "all methods": {"on_each_member's_sign": {"agree": 5, "disagree": 0}, "on_each_pair's_order": {"agree": 9, "disagree": 0, "too_close_to_tell": 1}}, "RPBE against r²SCAN": {"on_each_member's_sign": {"agree": 5, "disagree": 0}, "on_each_pair's_order": {"agree": 9, "disagree": 0, "too_close_to_tell": 1}, "mean_difference": -0.044, "mean_absolute_difference_as_percent_of_the_mean_size": 0.0, "mean_absolute_difference_in_changes_between_members_as_percent_of_their_mean_size": 7.3}, "PBEsol against r²SCAN": {"on_each_member's_sign": {"agree": 5, "disagree": 0}, "on_each_pair's_order": {"agree": 9, "disagree": 0, "too_close_to_tell": 1}, "mean_difference": 0.046, "mean_absolute_difference_as_percent_of_the_mean_size": 0.0, "mean_absolute_difference_in_changes_between_members_as_percent_of_their_mean_size": 10.2}}}, {"quantity": "shift from the substrate's own line, of a surface atom that the species has changed, in eV", "methods_and_checks": ["Plane-wave PAW DFT in VASP 6.6.1, as the difference of total energies with and without a core hole, corrected on a surface for the hole's periodic images. Each functional takes the same structure, which r²SCAN+rVV10 in our DFT code relaxed, mostly from a learned potential's proposal. Each element's binding energies are tied to one measured line, so the functionals' agreement on their size shows little, and it's their changes between members that test them. The runs have a frozen core, and on our test molecules r²SCAN's 2p shifts of Al, Si, P and S were on average 6 to 7% larger than all-electron PySCF's, by up to 0.6 eV, and some metals' were off by as large a share or more. A small shift whose initial- and final-state parts nearly cancel can be off by a larger one. A member with unlike atoms of an element gives the sort that its note names. Unless the quantity names an element, that atom can be of another element from one member to the next, as the one that binds comes first. Outside metals each face has its own zero, its vacuum level, so a change of binding energy between faces includes that of their potentials, and spectra wouldn't show it as it stands. Members can differ in their site and coverage, and their own records have the known errors."], "members": [{"member": "HCHO", "note": "2p3/2 of surface Ti bonded to 5 N, and to O of the species; its sort is unchecked against measurements", "r²SCAN": 0.76, "RPBE": 0.65, "PBEsol": 0.61}, {"member": "MeCHO", "note": "2p3/2 of surface Ti bonded to 5 N, and to O of the species; its sort is unchecked against measurements", "r²SCAN": 0.77, "RPBE": 0.66, "PBEsol": 0.62}, {"member": "acetone", "note": "2p3/2 of surface Ti bonded to 5 N, and to O of the species; its sort is unchecked against measurements", "r²SCAN": 0.79, "RPBE": 0.68, "PBEsol": 0.65}, {"member": "butanal", "note": "2p3/2 of surface Ti bonded to 5 N, and to O of the species; its sort is unchecked against measurements", "r²SCAN": 0.76, "RPBE": 0.65, "PBEsol": 0.62}, {"member": "benzaldehyde", "note": "2p3/2 of surface Ti bonded to 5 N, and to O of the species; its sort is unchecked against measurements", "r²SCAN": 0.73, "RPBE": 0.62, "PBEsol": 0.6}], "agreement": {"margin": 0.1, "all methods": {"on_each_member's_sign": {"agree": 5, "disagree": 0}, "on_each_pair's_order": {"agree": 0, "disagree": 0, "too_close_to_tell": 10}}, "RPBE against r²SCAN": {"on_each_member's_sign": {"agree": 5, "disagree": 0}, "on_each_pair's_order": {"agree": 0, "disagree": 0, "too_close_to_tell": 10}, "mean_difference": -0.11, "mean_absolute_difference_as_percent_of_the_mean_size": 14.4, "mean_absolute_difference_in_changes_between_members_as_percent_of_their_mean_size": null}, "PBEsol against r²SCAN": {"on_each_member's_sign": {"agree": 5, "disagree": 0}, "on_each_pair's_order": {"agree": 0, "disagree": 0, "too_close_to_tell": 10}, "mean_difference": -0.142, "mean_absolute_difference_as_percent_of_the_mean_size": 18.6, "mean_absolute_difference_in_changes_between_members_as_percent_of_their_mean_size": null}}}]}